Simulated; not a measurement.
{"formula": "Mn2AtCl3", "space_group": "P-3m1", "property": "refractive index and optical absorption", "method": {"name": "r²SCAN+U+rVV10 by independent particles, moved to HSE06's gap, without excitons, local fields, phonons or spin–orbit coupling", "program": "dft", "known_error": "We have no test on magnets, and in our tests on 54 other crystals with direct gaps over 1.2 eV, it missed the refractive index measured below the gap by 3% on average."}, "notes": ["In a magnet one shift for all transitions is crude, and those within an ion's own shell, which colour many such crystals, are missing. Local fields would lower the index and the absorption most for light polarised perpendicular to its layers. In our tests on four layered semiconductors, that index less the one within the layers was 0.2 to 0.6 too high, so a large birefringence may be half the real one, and a small one many times too small or of the wrong sign. If p, d or f levels of At form a band edge, spin–orbit coupling mixes them, which can brighten a weak or forbidden transition, though not one that parity forbids, and can shrink the spread between polarisations.", "Spin–orbit coupling, which is left out, narrows the band gap by an estimated 0.61 eV, and may move the onsets by as much. A solar cell's efficiency could be far from this one.", "The onsets share the error of HSE06's gap. In our tests on 44 magnetic insulators of 3d metals, HSE06 missed the measured gap, mostly an edge of absorption, by 0.7 eV on average, and was usually too wide.", "The remaining notes are on the crystal's structure and ground state.", "Nearly all the compounds of At from which the hull is built are copies of like elements' compounds, so a missing competing phase is likelier than usual.", "Spin–orbit coupling, left out unless a result names it, is strong in At. In our r²SCAN tests it raised four astatides' formation energies by 0.2 eV per At atom, lowered KAtF₄'s by as much, and narrowed the astatides' gaps by up to 0.9 eV.", "In our tests on five chlorides and bromides, the gap in r²SCAN with a U was up to 1.5 eV too narrow.", "With spin–orbit coupling a gap in r²SCAN+U+rVV10 is usually too narrow, so it needn't be nearer the real one than the gap without.", "r²SCAN+U+rVV10 can choose the wrong magnetic order, or give one to a crystal that really has none."], "caution": "The crystal's structure or ground state is in some doubt; see the notes after the results.", "structure": {"cell": {"a": 7.618, "c": 6.492}, "sites": [["Mn", "1a", 0, 0, 0], ["Mn", "3e", 0.5, 0, 0], ["At", "2d", "1/3", "2/3", 0.3034], ["Cl", "6i", 0.167, 0.833, 0.7957]], "relaxed_in": "r²SCAN+U+rVV10 (U = 1.7 eV on Mn)", "starting_structure": "a guess, made by putting other elements into another crystal's structure, with its cell estimated from like compounds, by learned potentials and a fit to DFT's volumes"}, "values": {"refractive_index_at_long_wavelengths": 1.96, "electronic_permittivity": 3.82, "refractive_index_at_589_nm": 2.01, "refractive_index_at_589_nm_by_polarisation": {"across c": 2.01, "along c": 2.0}, "birefringence_at_long_wavelengths": 0.012, "birefringence_at_589_nm": 0.013, "abbe_number": 25, "onset_of_direct_absorption_at_1_per_μm_eV": 4.27, "onset_above_band_gap_eV": 0.84, "onset_of_direct_absorption_at_10_per_μm_eV": 4.78, "direct_absorption_at_589_nm_per_μm": 0, "efficiency_of_an_ideal_solar_cell_0.5_μm_thick_by_direct_absorption_percent": 0.1}, "ground_state": {"method": "r²SCAN+U+rVV10", "program": "dft", "energy_above_hull_meV_per_atom": 0, "magnetic_order": "antiferromagnetic"}, "notes_on_the_results": {"notes": ["Every transition is moved up by 0.54 eV, which makes the least direct gap 3.43 eV, as in HSE06. That is also its band gap.", "The transition across r²SCAN+U+rVV10's least direct gap is forbidden or nearly so: its Kane energy 2|p|²/m is under 0.01 eV. The first transition at that point whose mean Kane energy is 1 eV or more lies 1.40 eV higher.", "Direct absorption that is under 1 per μm, but can still matter in a thick piece, begins at the least direct gap of 3.43 eV.", "Some polarisation reaches 1 per μm at 4.24 eV, and at 4.44 eV all of them do, a spread of 0.20 eV. By axis, it is first reached at 4.24 eV across c and 4.44 eV along c.", "Up to 10 eV, the mean ε₂, smoothed by 0.1 eV, has peaks of 3.8 at 5.7 eV and 6.0 at 8.2 eV.", "The remaining notes are on the crystal's structure and ground state.", "The ground state's band edges weren't searched for again with spin–orbit coupling, so its gap with that may be too wide."]}, "run_times": {"this_property": ["HSE06 single point with band energies (24 atoms, 18 k-points, bands at 2 k-points, spin-polarised): 1.7 min on 32 vCPUs (Intel Xeon).", "r²SCAN+U+rVV10 single point with independent-particle optics, 2 runs (24 atoms, 75 k-points, spin-polarised): 41 s (1 k-point for the optics, 90 empty bands) and 47 min (157 empty bands, k·p interpolation between the k-points) on 16 vCPUs (Intel Xeon).", "Together these used 14 vCPU-hours."]}}